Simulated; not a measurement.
{"formula": "SrCrF5", "space_group": "C2/c", "property": "altermagnetism and spin splitting", "method": {"name": "r²SCAN+U (U = 1 eV on Cr)", "program": "dft", "known_error": "Its classing of a given order agreed with a second analysis for all 137 antiferromagnets in our tests, and r²SCAN overstated the largest splitting by 40% in the one metal that we set against photoemission (Yang et al., arXiv:2405.12575)."}, "notes": ["These values belong to the calculated collinear order, which may well not be the real one, and another order would have others.", "The remaining notes are on the crystal's structure and ground state.", "In our tests on five chlorides and bromides, the gap in r²SCAN with a U was up to 1.5 eV too narrow. We have tested no fluoride, whose gap may be several eV too narrow.", "r²SCAN+U can choose the wrong magnetic order, or give one to a crystal that really has none."], "caution": "Some of these results are doubtful; see the notes after them.", "values": {"is_altermagnet": true, "largest_spin_moment_within_a_sphere_μB": 2.37, "wave_type": "d", "mean_splitting_in_the_top_1_eV_of_filled_states_eV": 0.011, "mean_splitting_in_the_bottom_1_eV_of_empty_states_eV": 0.002, "largest_splitting_in_those_filled_states_eV": 0.058, "is_clearly_below_other_sorts_of_order": false, "best_other_order_less_best_altermagnet_meV_per_magnetic_atom": 0.0}, "structure": {"cell": {"a": 9.302, "b": 6.72, "c": 7.722, "beta": 114.58}, "sites": [["Sr", "4e", 0, 0.453, 0.25], ["Cr", "4a", 0, 0, 0], ["F", "4e", 0, 0.0628, 0.25], ["F", "8f", 0.0115, 0.282, -0.0281], ["F", "8f", 0.2209, 0.0191, 0.6128]], "relaxed_in": "r²SCAN+U (U = 1 eV on Cr)", "starting_structure": "a calculated one from the Open Quantum Materials Database"}, "ground_state": {"method": "r²SCAN+U", "program": "dft", "energy_above_hull_meV_per_atom": 25, "magnetic_order": "antiferromagnetic"}, "notes_on_the_results": {"notes": ["In the calculated order, spins are opposed in all of the Cr–Cr pairs at 3.86 Å. The real crystal's pattern can be another.", "It is an altermagnet, of d-wave type. No translation or inversion takes one spin's atoms to the other's, but a twofold rotation does. So the two spins' bands are split, with a sign that changes across two surfaces through Γ. Of the orders that were searched, the best that isn't an altermagnet lies within 0.5 meV per Cr of it, which is too close to rank. That compares the best order of each sort on the structure and k-points of the search's rougher runs, and so leaves out what each gains by relaxing. The two oppose about the same shares of the near pairs of spins, so a list of orders by those shares may show them as one. An order that alternates from cell to cell is no altermagnet. For each of the 5 distinct ways to double the cell, the one that is most like this order was also run, with no atom moved from this order's own relaxed structure. The lowest of those, which alternates across the (100) planes, lies within 0.5 meV per Cr of it, which is too close to rank. The energy that is given for the best other order counts the lowest of the doubled cells too.", "The splittings leave out spin–orbit coupling, and are between each band and the same band of the other spin at its k-point. A mean splitting is over a mesh of 1,009 k-points that is skewed to keep off the planes where symmetry allows no splitting. The largest splitting found in the top 1 eV of the filled states is 0.058 eV, between −0.09 and −0.03 eV from the valence top, at the zone-boundary point k = (0.5, 0.5, 0). Bands are paired in order of energy, which understates a splitting where they cross. Here k is in the reciprocal axes of the conventional cell.", "The remaining notes are on the crystal's structure and ground state.", "The crystal's relaxation moved far from the starting structure.", "The crystal lies 25 meV per atom above another structure of this formula, one built by analogy with a form of BaCrF₅, in space group P2_12_12_1.", "In rougher runs, whose k-points may differ, another magnetic order lies only 2.7 meV per Cr above the one that is given, and has a gap in r²SCAN+U that is about 0.4 eV narrower."]}, "run_times": {"this_property": ["r²SCAN+U single point with band energies (14 atoms, 196 k-points, bands at 504 k-points, spin-polarised): 71 s on 16 vCPUs (Intel Xeon).", "r²SCAN+U single point, 6 runs (spin-polarised): from 15 s (14 atoms, 96 k-points) to 39 s (28 atoms, 48 k-points) on 16 vCPUs (Intel Xeon), summing to 3.0 min.", "Together these used 67 vCPU-minutes."]}}